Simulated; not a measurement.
{"formula": "Ag2BiAlS4", "space_group": "Pmn2_1", "property": "Bader charges", "method": {"name": "r²SCAN, with Bader's analysis of the density", "program": "our DFT code", "known_error": "In our tests on over 100 crystals, our DFT code's and VASP's mean charges of an element differed by 0.01 e in the median, and by about 0.3 e at most, in perchlorates, where our DFT code's match a calculation with all the electrons."}, "notes": ["Sites are numbered by element in the order of the structure's list, and are given only where an element's atoms differ by 0.05 e or more.", "A Bader charge is not an oxidation state: in a salt it's usually smaller, and in an alloy it also counts how the atoms share the space.", "Our own script averages the atoms' charges, and gives any maximum of the density on a bond between two like atoms of a non-metal or metalloid to those atoms.", "The values leave out spin–orbit coupling.", "The remaining notes are on the crystal's structure and ground state.", "r²SCAN puts Cu's and Ag's filled d levels too high, so such a compound's gap is typically 0.6 to 1.1 eV too narrow, and can close.", "With spin–orbit coupling a gap in r²SCAN is usually too narrow, so it needn't be nearer the real one than the gap without."], "structure": {"cell": {"a": 8.925, "b": 6.715, "c": 6.375}, "sites": [["Ag", "4b", 0.2522, 0.1902, 0], ["Bi", "2a", 0, 0.2893, 0.4774], ["Al", "2a", 0, 0.6643, 0.9981], ["S", "2a", 0, 0.3439, 0.8862], ["S", "2a", 0, 0.6601, 0.3584], ["S", "4b", 0.2065, 0.8218, 0.8936]], "relaxed_in": "r²SCAN", "starting_structure": "a calculated one from the Alexandria database"}, "values": {"mean_charges_e": {"Ag": 0.43, "Bi": 1.35, "Al": 2.34, "S": -1.14}, "charges_of_unlike_sites_e": {"S1": -1.11, "S2": -1.08, "S3": -1.18}, "mean_basin_volumes_Å3": {"Ag": 22.1, "Bi": 26.1, "Al": 5.3, "S": 28.9}}, "ground_state": {"method": "r²SCAN", "program": "our DFT code", "energy_above_hull_meV_per_atom": 56, "magnetic_order": "none"}, "run_times": {"this_property": ["Our DFT code, r²SCAN single point with Bader charges (16 atoms, 96 k-points): 34 s on 4 vCPUs (AMD EPYC)."]}}